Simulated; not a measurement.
{"formula": "Sr3Mn2RuO9", "space_group": "P-3m1", "property": "magnetic ordering temperature, exchange couplings and magnons", "method": {"name": "r²SCAN linear response, with a classical Monte Carlo", "program": "The DFT code and UppASD 6.0.2"}, "notes": ["The spins are turned slightly, with all the electrons free to relax, and the energy is mapped on E = −Σ J e·e over pairs of unit vectors, so a positive J favours parallel spins.", "In a ferrimagnet the Curie–Weiss temperature describes only the susceptibility far above the transition, and says little about the transition itself.", "The response leaves out the U with which the crystal was relaxed.", "The Curie–Weiss temperature is much rougher than an ordering temperature, and can have the wrong sign where couplings compete.", "A coupling's neighbours are the number of such pairs that an atom of its first site has, on average.", "An element's sites are numbered as they come in the structure.", "The remaining notes are on the crystal's structure and ground state.", "r²SCAN+U can choose the wrong magnetic order, or give one to a crystal that really has none."], "caution": "Some of these results are doubtful; see the notes after them.", "values": {"curie_temperature_K": 449, "mean_field_temperature_K": 564, "curie_weiss_temperature_K": 120, "model_keeps_the_order": true, "magnon_bandwidth_meV": 151, "spin_wave_stiffness_meV_Å2": 811, "exchange_stiffness_pJ_per_m": 7.4, "mean_spins_with_what_they_induce_μB": {"Mn": 3.32, "Ru": 2.65}, "chief_couplings": [{"pair": "Mn–Mn", "distance_Å": 3.84, "neighbours": 3, "spins": "parallel", "J_meV": 22.8}, {"pair": "Mn–Mn", "distance_Å": 5.54, "neighbours": 3, "spins": "parallel", "J_meV": 2.2}, {"pair": "Mn–Mn", "distance_Å": 7.79, "neighbours": 3, "spins": "parallel", "J_meV": 8.0}, {"pair": "Mn–Ru", "distance_Å": 3.9, "neighbours": 3, "spins": "opposed", "J_meV": -16.6}, {"pair": "Mn–Ru", "distance_Å": 5.45, "neighbours": 3, "spins": "opposed", "J_meV": -1.5}, {"pair": "Mn–Ru", "distance_Å": 7.73, "neighbours": 3, "spins": "opposed", "J_meV": 2.3}, {"pair": "Ru–Ru", "distance_Å": 5.48, "neighbours": 6, "spins": "parallel", "J_meV": -5.0}]}, "structure": {"cell": {"a": 5.481, "c": 6.716}, "sites": [["Sr", "1a", 0, 0, 0], ["Sr", "2d", "1/3", "2/3", 0.3273], ["Mn", "2d", "1/3", "2/3", 0.8386], ["Ru", "1b", 0, 0, 0.5], ["O", "3e", 0.5, 0, 0], ["O", "6i", 0.1668, 0.8332, 0.6668]], "relaxed_in": "r²SCAN+U (U = 1.7 eV on Mn)", "starting_structure": "a calculated one from the Alexandria database"}, "ground_state": {"method": "r²SCAN+U", "program": "dft", "energy_above_hull_meV_per_atom": 11, "magnetic_order": "ferrimagnetic"}, "notes_on_the_results": {"notes": ["An oxide or a halide without a gap is often a false metal, whose couplings can be far from the real crystal's.", "In this calculation it is a metal. The moment on O2 (0.12 μB) counts as induced, and not as a spin. Induced moments are by Hirshfeld's partitioning.", "All of one atom's couplings add up to: Mn +167, Ru +63.4 meV. In such a sum each counts as positive where it favours this order. The model fades them out between 12 and 24 Å, and each sum is of the faded ones, though the chief couplings are given whole. In the model, parallel spins lie 60 meV per spin above this order, with the structure held.", "In the model this order is stable against every small turn, so no spiral, canting or other order lies lower.", "The magnons are from linear spin-wave theory without anisotropy. Their stiffness is the geometric mean of three principal values that run from 740 to 960 meV Å². The higher magnons would be broadened by the electrons' spin flips.", "The response is on a k-mesh of 486 points, with a smearing of 0.1 eV.", "A metal's distant couplings converge slowly. In our test on 142 metals of up to 16 atoms, by the force theorem, a k-mesh 1.5 times as fine, with the couplings faded out by 36 Å, changed the mean-field temperature by a median 1%. It changed those stiffnesses and magnon speeds that we would give as values by a median 3%, and one in ten by over 14%, and it reversed the order's stability against small turns in 9 of the metals.", "The remaining notes are on the crystal's structure and ground state.", "The Mn ions lie on a symmetry axis and, by a rough count from the net moment, may have their d level partly filled, and no run started from a Jahn–Teller distortion that alternates from ion to ion. So r²SCAN+U could have missed a gap that needs such a distortion, or an order of the orbitals or charges.", "The crystal comes out as a metal with its U, which suits insulators: a U favours moments, and an order of charges or orbitals that would open a gap can be missed.", "The ground state leaves out spin–orbit coupling, which is strong on Ru, and can change or remove the moments, and with them the order and any gap."]}, "run_times": {"this_property": ["r²SCAN single point (15 atoms, 100 k-points, spin-polarised, light settings): 18 s on 4 vCPUs (AMD EPYC).", "r²SCAN single point with exchange couplings (15 atoms, 486 k-points, spin-polarised): 9.5 min on 4 vCPUs (Intel Xeon).", "UppASD, classical Heisenberg Monte Carlo temperature scan with the model's ground state and spin waves (3 spins and 1,530 couplings per cell, supercells of some thousands of spins): 6.9 min on 2 vCPUs (AMD EPYC).", "Together these used 53 vCPU-minutes."]}}